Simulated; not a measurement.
{"formula": "C6H6Br2Cl2CuN4", "space_group": "P2_1/c", "property": "magnetic ground state among collinear orders", "method": {"name": "r²SCAN+rVV10", "program": "dft", "known_error": "On insulators without a U in our tests, it told rightly whether a magnet has a net moment or is an antiferromagnet in 124 of 135, missed measured ordered moments by 0.4 μB on average, and gave an order to 9 of 22 that really have none. Its competing phases and elements may have used any of our builds. Put on one zero, their energies agreed within 0.13 meV per atom in nine of ten, but about one magnetic run in fifty ended in another state."}, "notes": ["The moments are spins alone, and a site's is that within a sphere whose radius is about 0.4 of its atom's shortest bond.", "A label such as N1 counts that element's sites, in the structure's order.", "Another structure of this formula may hold other molecules, as an isomer does, and then isn't a form of the same compound.", "r²SCAN binds monovalent Cu in halides too weakly against divalent Cu and the metal, by 0.3 to 0.5 eV for each Cu atom in our tests against measurement. So it makes the real CuCl, CuBr and CuI unstable, and halides with less Cu too stable.", "Without a U, the gap in r²SCAN+rVV10 of a compound with moments on an open d shell can be several times too narrow."], "caution": "Some of these results are doubtful; see the notes after them.", "structure": {"cell": {"a": 3.742, "b": 14.991, "c": 9.765, "beta": 93.71}, "sites": [["Cu", "2a", 0, 0, 0], ["C", "4e", 0.0318, 0.1959, 0.7064], ["C", "4e", 0.145, 0.6325, 0.8754], ["C", "4e", 0.1774, 0.5568, 0.7939], ["N", "4e", 0.0279, 0.573, 0.6685], ["N", "4e", 0.096, 0.1571, 0.8292], ["H", "4e", 0.1146, 0.2366, 0.186], ["H", "4e", 0.234, 0.18, 0.9155], ["H", "4e", 0.3006, 0.4935, 0.8186], ["Br", "4e", 0.3076, 0.6439, 0.0596], ["Cl", "4e", 0.4259, 0.0997, 0.1003]], "relaxed_in": "r²SCAN+rVV10", "starting_structure": "a measured one from the Crystallography Open Database"}, "values": {"magnetic_order": "ferromagnetic", "kind_of_order_is_decided_in_this_method": false, "net_moment_μB_per_formula_unit": 1.0, "magnetisation_T": 0.043, "site_moments_μB": {"Cu": 0.63, "N1": 0.05, "Cl": 0.09}, "list_of_orders": [{"order": "spins opposed in all of the Cu–Cu pairs at 3.74 Å and all at 8.95 Å", "energy_meV_per_magnetic_atom": -0.3}, {"order": "spins opposed in none of the Cu–Cu pairs at 3.74 Å and half at 8.95 Å", "energy_meV_per_magnetic_atom": -0.3}, {"order": "spins opposed in all of the Cu–Cu pairs at 3.74 Å and none at 8.95 Å", "energy_meV_per_magnetic_atom": -0.3}, {"order": "parallel spins", "energy_meV_per_magnetic_atom": 0}]}, "ground_state": {"method": "r²SCAN+rVV10", "program": "dft", "energy_above_hull_meV_per_atom": 289}, "notes_on_the_results": {"notes": ["By their coarse meshes of k-points, the list's energies can be several meV off.", "The lowest orders that were compared lie within 1 meV per magnetic atom of each other, so in this method the crystal would order only below about 10 K, if at all, unless other pairs of spins couple more strongly.", "Its volume ends 5% smaller than in the measured structure from which it began. The calculation leaves out thermal and zero-point expansion.", "Another structure of this formula, in space group C2/c, lies 57 meV per atom below the crystal.", "The magnetic order is undecided, since the lowest states are too close to rank with confidence. One of them has opposed spins and no net moment, and the values are for another.", "This is the lowest state found from seven collinear starts. The list's distances and energies, per Cu, are from rougher runs with fewer k-points, on the structure relaxed from parallel spins. With the full k-points, and relaxed only where that promised a gain, the best other state lies within 0.1 meV per Cu of it. The gap depends on the order: in r²SCAN+rVV10 and on the same k-points, another state, with opposed spins and no net moment, has a gap that is 0.15 eV wider. The list leaves out further states, from 0.0 up."]}}